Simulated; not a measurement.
{"formula": "Hf2Ni2AlSb", "space_group": "I-42d", "property": "effective masses", "method": {"name": "r²SCAN without spin–orbit coupling or phonons, as the bare bands' conductivity masses, averaged over each edge's carriers at 300 K", "program": "The DFT code and BoltzTraP2 26.3.1", "known_error": "We have no test on the edges of a gap that may lie between d levels, whose masses depend strongly on the functional."}, "notes": ["A carrier's mass is the harmonic mean over directions.", "The distance to the next band is the least at one k-point, among the states within 0.1 eV of the edge.", "Spin–orbit coupling on its heavy atoms can change the masses markedly.", "Coordinates of k are in the reciprocal axes of the conventional cell.", "The remaining notes are on the crystal's structure and ground state.", "In an intermetallic compound, boride, carbide or silicide of a transition metal, the gap in r²SCAN can be too wide as well as too narrow."], "caution": "Some of these results are doubtful; see the notes after them.", "values": {"electron_mass_mₑ": 0.61, "electron_masses_by_direction_mₑ": {"in the ab plane": 0.53, "along c": 0.9}, "electron_density_of_states_mass_mₑ": 0.94, "effective_density_of_conduction_states_at_300_K_per_cm3": 2.3e+19, "conduction_bottom_at": "Γ", "distance_to_the_next_conduction_band_eV": 0.0, "hole_mass_mₑ": 1.3, "hole_masses_by_direction_mₑ": {"in the ab plane": 1.2, "along c": 1.6}, "hole_density_of_states_mass_mₑ": 6.2, "effective_density_of_valence_states_at_300_K_per_cm3": 3.9e+20, "valence_top_at": "near k = (0.17, 0.17, 0)", "distance_to_the_next_valence_band_eV": 0.0}, "structure": {"cell": {"a": 5.984, "c": 11.969}, "sites": [["Hf", "8c", 0, 0, 0.2436], ["Ni", "8d", 0.2467, 0.25, 0.125], ["Al", "4a", 0, 0, 0], ["Sb", "4b", 0, 0, 0.5]], "relaxed_in": "r²SCAN", "starting_structure": "a calculated one from the Open Quantum Materials Database"}, "ground_state": {"method": "r²SCAN", "program": "dft", "energy_above_hull_meV_per_atom": 0, "magnetic_order": "none"}, "notes_on_the_results": {"notes": ["HSE06 puts the valence top at Γ, so the holes' masses may differ from these.", "With spin–orbit coupling the valence top is at Γ, so the holes' masses may differ from these."]}, "run_times": {"this_property": ["r²SCAN single point with band energies, 2 runs (12 atoms, 147 k-points): 17 s (bands at 1 k-point) and 23 s (bands at 30 k-points) on 4 vCPUs (AMD EPYC).", "r²SCAN single point with band energies, 5 runs (12 atoms, 147 k-points): from 27 s (bands at 180 k-points) to 47 s (bands at 320 k-points) on 16 vCPUs (AMD EPYC), summing to 2.9 min.", "BoltzTraP2, band interpolation and Boltzmann transport (12 atoms, 9 bands, 682 irreducible k-points): 29 s on 4 vCPUs (Intel Xeon).", "Together these used 51 vCPU-minutes."]}}